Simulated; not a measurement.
{"formula": "Ta5Si", "space_group": "Cmmm", "property": "electron–phonon coupling and superconductivity", "method": {"name": "Harmonic phonons and their coupling to the electrons by linear response in r²SCAN, without spin–orbit coupling, and then the isotropic Eliashberg equations, with an assumed μ* of 0.13, the conventional value (arXiv:cond-mat/9604124), which we take at the phonons' root mean square energy", "program": "dft", "known_error": "In our tests on 39 superconductors it gave 0.3 to 5.5 times the measured transition temperature, and typically 1.3 times, on 20 its λ was typically 1.5 times the value inferred from experiment, and a few metals that hardly superconduct, or don't, got transitions of up to 12 K."}, "notes": ["The mesh of phonons stands for a supercell 12 Å wide. The electrons' smearing of 0.4 eV, with which the phonons were calculated, can hide a weak charge-density wave. For the sums over the Fermi surface, the phonons and their coupling were interpolated onto a much denser mesh.", "With an eighth of the points on the mesh for the Fermi surface, λ comes out within 1%, and the transition within 0.1 K. The full mesh's density of states is within 3% of the converged one. The phonons' own mesh wasn't refined. At q = (0, 1, 0), q = (0, 1, 0.5), q = (0.5, 0.5, 0) and q = (0.5, 0.5, 0.5) in the reciprocal axes of the cell that is given, where a distortion would double the primitive cell, the phonons are merely interpolated, so an instability there could be missed.", "Spin–orbit coupling is left out, which may matter with Ta.", "Our own script gets the gap at 0 K, which is Δ and not 2Δ, from the isotropic transition by Mitrović's fit, the coherence length from that gap, and the penetration depth from λ and the plasma energy, as means over directions for a crystal without defects."], "caution": "Some of these results are doubtful; see the notes after them.", "structure": {"cell": {"a": 4.441, "b": 13.338, "c": 3.486}, "sites": [["Ta", "2a", 0, 0, 0], ["Ta", "4i", 0, 0.3383, 0], ["Ta", "4j", 0, 0.161, 0.5], ["Si", "2c", 0.5, 0, 0.5]], "relaxed_in": "r²SCAN", "starting_structure": "a guess, made by putting other elements into a known structure and scaling its cell"}, "values": {"electron_phonon_coupling_lambda": 0.44, "lambda_by_the_element_that_moves": {"Ta": 0.42, "Si": 0.02}, "three_lowest_branches_share_of_lambda_percent": 30, "most_strongly_coupled_share_of_the_zone_that_gives_half_of_lambda_percent": 44, "superconducting_temperature_K": 0.49, "superconducting_temperature_at_other_mu_star_K": {"0.10": 0.98, "0.16": 0.2}, "superconducting_temperature_anisotropic_K": 0.48, "superconducting_temperature_by_mcmillans_formula_K": 0.56, "superconducting_temperature_by_allen_and_dynes_formula_K": 0.57, "superconducting_gap_meV": 0.074, "london_penetration_depth_nm": 63, "coherence_length_nm": 840, "sommerfeld_coefficient_with_phonon_enhancement_mJ_per_K2_per_mol_of_formula_units": 10, "states_of_both_spins_at_fermi_level_per_eV_per_atom": 0.51, "plasma_energy_eV": 3.8, "root_mean_square_fermi_speed_1e6_m_per_s": 0.43, "coupling_weighted_logarithmic_mean_phonon_energy_meV": 13, "coupling_weighted_root_mean_square_phonon_energy_meV": 16, "lambda_times_mean_square_phonon_energy_meV2": 110, "phonon_energy_below_which_half_of_lambda_lies_meV": 14, "highest_phonon_energy_meV": 39}, "ground_state": {"method": "r²SCAN", "program": "dft", "energy_above_hull_meV_per_atom": 163, "magnetic_order": "none"}, "notes_on_the_results": {"notes": ["A separate calculation in PBEsol, with spin–orbit coupling, found an imaginary harmonic phonon, of 1.0i meV. That instability is slight enough to be an error of the meshes or the functional, but it makes these values less sure.", "The density of states is averaged over much less than 0.1 eV, and a mean over that range differs from it.", "The anisotropic transition temperature is from equations that let the gap vary over the Fermi surface, and follow the density of states away from the Fermi level. At a quarter of that temperature, the middle 90% of the states at the Fermi level have gaps of 0.053 to 0.088 meV, a spread of 49% of their mean. With a transition under 1 K, that spread is unsure, and isn't among the values."]}, "run_times": {"this_property": ["r²SCAN single point, 2 runs (6 atoms): 8 s (105 k-points) and 18 s (864 k-points) on 4 vCPUs (Intel Xeon).", "r²SCAN relaxation (6 atoms, 336 k-points, 2 steps): 14 s on 4 vCPUs (Intel Xeon).", "r²SCAN DFPT electron–phonon coupling with its ground state, Boltzmann resistivity and Eliashberg equations (6 atoms, 324 k-points, 12-point q-mesh, 6,144-point fine k- and q-mesh): 21 min on 60 vCPUs (Intel Xeon).", "Together these used 21 vCPU-hours."]}}